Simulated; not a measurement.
{"formula": "Ba4In3Si", "space_group": "Pmm2", "property": "relaxed structure and formation energy", "method": {"name": "r²SCAN", "program": "dft", "known_error": "On alloys and other crystals with few anions or none in our tests, it missed measured formation enthalpies by 0.05 eV per atom and volumes by 1.5% on average. Its competing phases and elements may have used any of our builds. Put on one zero, their energies agreed within 0.13 meV per atom in nine of ten, but about one magnetic run in fifty ended in another state."}, "notes": ["A learned potential took the relaxation's first steps, and DFT finished it. No distortion of lower symmetry was looked for, except any that an order of spins or orbitals brings, so the crystal may be unstable against one.", "The hull is built from a list of measured and predicted phases of these elements, in the same method. Most of those were relaxed by a learned potential and then loosely by DFT, which in a few left the potential's cell as it was.", "A label such as Ba1 counts that element's sites, in the structure's order.", "The formation energy is relative to bcc Ba, tetragonal In and diamond Si.", "Our list of phases has no other structure of this formula, so none was compared."], "caution": "Some of these results are doubtful; see the notes after them.", "values": {"formation_energy_eV_per_atom": -0.528, "energy_above_hull_meV_per_atom": 39, "cohesive_energy_eV_per_atom": 3.03, "band_gap_eV": 0.0, "states_at_fermi_level_per_eV_per_atom": 0.24, "unenhanced_sommerfeld_coefficient_mJ_per_K2_per_mol_of_atoms": 0.56, "density_g_per_cm3": 4.86, "volume_Å3_per_atom": 39.37, "magnetic_order": "antiferromagnetic", "kind_of_order_is_decided_in_this_method": true, "net_moment_μB_per_formula_unit": 0.0, "dimensions_of_bonding": 3, "is_polar": true, "nearest_neighbours_Å": {"In–Si": 2.89, "In–In": 2.98, "Ba–Si": 3.57, "Ba–In": 3.58}, "neighbours": {"Ba1": "3 In (2 at 3.58 and 1 at 3.84 Å), 4 Si at 3.58 Å and 6 Ba (2 at 4.18 and 4 at 4.42 Å)", "Ba2": "7 In (4 at 3.62, 2 at 3.79 and 1 at 3.90 Å) and 6 Ba at 4.59 Å", "Ba3": "2 Si at 3.57 Å, 5 In (4 at 3.58 and 1 at 4.03 Å) and 6 Ba (2 at 4.18 and 4 at 4.59 Å)", "Ba4": "6 In (4 at 3.64 and 2 at 3.84 Å), 1 Si at 3.65 Å and 4 Ba at 4.42 Å", "In1 and In3": "2 In at 2.98 Å (106° apart) and 7 Ba at 3.62 to 4.03 Å", "In2": "2 Si at 2.89 Å (111° apart) and 7 Ba (6 at 3.58 and 1 at 3.90 Å)", "Si": "2 In at 2.89 Å (111° apart) and 7 Ba (2 at 3.57, 4 at 3.58 and 1 at 3.65 Å)"}, "lowest_mixture_of_other_formulas": [{"formula": "BaIn", "space_group": "Cmcm", "share_of_atoms": 0.75, "formation_energy_eV_per_atom": -0.579, "structure_is_from": "the Materials Project"}, {"formula": "BaSi", "space_group": "Cmcm", "share_of_atoms": 0.25, "formation_energy_eV_per_atom": -0.531, "structure_is_from": "the Materials Project"}], "energy_above_that_mixture_meV_per_atom": 39}, "structure": {"cell": {"a": 4.762, "b": 5.047, "c": 13.106}, "sites": [["Ba", "1a", 0, 0, 0], ["Ba", "1b", 0, 0.5, 0.4913], ["Ba", "1c", 0.5, 0, 0.2619], ["Ba", "1d", 0.5, 0.5, 0.7906], ["In", "1a", 0, 0, 0.7067], ["In", "1b", 0, 0.5, 0.1938], ["In", "1c", 0.5, 0, 0.5698], ["Si", "1d", 0.5, 0.5, 0.0688]], "relaxed_in": "r²SCAN", "before_relaxation": {"source": "a calculated one from the Alexandria database", "space_group": "Pmm2", "cell": {"a": 4.707, "b": 5.128, "c": 13.109}, "sites": [["Ba", "1a", 0, 0, 0], ["Ba", "1b", 0, 0.5, 0.4898], ["Ba", "1c", 0.5, 0, 0.2663], ["Ba", "1d", 0.5, 0.5, 0.7931], ["In", "1a", 0, 0, 0.7078], ["In", "1b", 0, 0.5, 0.193], ["In", "1c", 0.5, 0, 0.5691], ["Si", "1d", 0.5, 0.5, 0.0691]]}}, "notes_on_the_results": {"notes": ["The states at the Fermi level are averaged over about 0.1 eV. Its bands overlap so little that this average may be what gives it most of them, so they and the Sommerfeld coefficient are only rough.", "Only some starts reach its moments, and DFT often gives such a metal moments that the real one lacks, so this one's may not be real.", "In its magnetic order, a distortion shifts atoms by up to 0.01 Å, which is averaged out in the structure that is given.", "It has no gap, as the valence and conduction bands overlap, by at least 0.04 eV."]}, "run_times": {"relaxation_and_ground_state": ["The learned potential PET-MAD, first guess at the structure, which DFT may not use (8 atoms): 13 s on 4 vCPUs (AMD EPYC).", "r²SCAN single point, 8 runs (8 atoms): from 10 s (100 k-points, light settings) to 31 s (32 k-points, spin-polarised) on 4 vCPUs (AMD EPYC), summing to 3.0 min.", "r²SCAN single point, 3 runs (16 atoms, 60 k-points, spin-polarised, light settings): 13 to 24 s each on 16 vCPUs (AMD EPYC), summing to 53 s.", "r²SCAN relaxation, 7 runs: from 10 s (8 atoms, 120 k-points, 6 steps) to 59 s (16 atoms, 72 k-points, spin-polarised, 6 steps) on 16 vCPUs (AMD EPYC), summing to 4.4 min.", "r²SCAN single point with band energies, 3 runs (16 atoms, 144 k-points, spin-polarised): from 42 s (bands at 11 k-points) to 78 s (bands at 119 k-points) on 16 vCPUs (AMD EPYC), summing to 2.8 min.", "Together these used 2.4 vCPU-hours."]}}